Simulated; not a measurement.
{"material": "amorphous Mg₀.₇Al₀.₃O₀.₉₉N₀.₁₁ on 4H-SiC", "family": "amorphous insulators on GaN and silicon carbide", "design": {"channel": "4H-SiC", "host": "Mg", "guest": "Al", "share": 0.3, "nitrogen": 0.1}, "what": "one cell of amorphous Mg₀.₇Al₀.₃O₀.₉₉N₀.₁₁", "formula": "Al19Mg44N7O62", "method": "Quenched from the melt with the learned potential PET-MAD, which also gave the vibrations, and relaxed with its cell in r²SCAN (our DFT code). The gap with vibrations is from one snapshot, so its difference from the gap at rest is noisy. A gap is at Γ. It passes over one filled level for every 20 anions, and up to as many empty ones that are spread over fewer than ten atoms. The optical permittivity is from r²SCAN in VASP.", "check_against_measurements": {"summary": "Barriers for holes were compared with 18 photoemission values from three groups, mostly of simple oxides on GaN. A change of insulator within one group's values was 0.63 eV off, against 1.03 eV for predicting no change, but among the metal oxides alone it was hardly better than predicting no change. Barriers for electrons failed the same check (1.6 eV off, no better than no change), and oxynitrides, the interface's own dipole and the other properties are unchecked.", "properties": {"barrier for holes": {"bar": "missed, with an error in a change of 0.63 eV, where 0.5 was allowed and predicting no change gives 1.03", "least_change_taken_as_resolved": "0.65 eV"}}, "failed": {"barrier for electrons": "an error in a change of 1.63 eV, against a bar of 0.50 and 1.60 for predicting no change"}}, "known_limit": "Against 12 measured cases on GaN and SiC, ten of this method's conduction edges were within about 0.8 eV, as often high as low. MgO's was about 3 eV too low, and that of an oxide of Al and Ti 1.5 eV too high. So a change in the barrier for electrons between insulators was no better than predicting none.", "caveats": ["By our own rule, a cell is partly crystallised if its cations' strongest Bragg peak is over half a perfect crystal's. Glassy ones have 0.15 to 0.4 of it, and some lie between.", "The hybrid's gaps of these glasses can miss those of real films by about 2 eV either way. Silica's is 9.9 eV against a measured 8.9 (Afanas'ev and Stesmans, 2000), and MgO's barriers on GaN are 2.3 eV for holes and 0.1 for electrons, against a measured 1.2 and 2.8 (Supardan and colleagues, 2019)."], "quench_ps": 13.8, "partly_crystallised": false, "density_g_cm3": 2.808, "optical_permittivity_zz": 2.883, "gap_ev": {"r2scan": 3.065, "hse06": 3.892, "dielectric_dependent_pbe0": 5.431, "dielectric_dependent_pbe0_with_vibrations": 5.477}, "cations": {"Al": {"anions_around": 4.053, "median_bond_angstrom": 1.784}, "Mg": {"anions_around": 4.477, "median_bond_angstrom": 2.037}}, "largest_force_left_ev_angstrom": 0.055, "structure_from_learned_potential": {"lattice_angstrom": [[11.647, 0.0, 0.0], [0.0, 11.647, 0.0], [0.0, 0.0, 11.647]], "sites_fractional": [["Mg", 0.4248, 0.3152, 0.6706], ["Mg", 0.4254, 0.2045, 0.9884], ["Mg", 0.7026, 0.547, 0.9725], ["Mg", 0.1592, 0.7363, 0.8197], ["O", 0.7355, 0.5771, 0.3629], ["O", 0.9335, 0.5218, 0.7572], ["Al", 0.2754, 0.5124, 0.7924], ["O", 0.7239, 0.1158, 0.8106], ["N", 0.4462, 0.0569, 0.4547], ["O", 0.6637, 0.364, 0.213], ["Mg", 0.7667, 0.7973, 0.0194], ["Mg", 0.3471, 0.6058, 0.5775], ["Al", 0.9545, 0.6492, 0.8551], ["O", 0.0199, 0.5842, 0.4526], ["Mg", 0.0503, 0.8648, 0.0259], ["O", 0.5969, 0.2164, 0.0144], ["Mg", 0.5441, 0.7658, 0.1343], ["Al", 0.5415, 0.7586, 0.632], ["O", 0.0316, 0.3264, 0.6071], ["O", 0.9845, 0.941, 0.8914], ["Mg", 0.9814, 0.9069, 0.71], ["Mg", 0.1716, 0.5595, 0.0651], ["Mg", 0.6208, 0.5279, 0.2452], ["O", 0.3169, 0.8998, 0.2738], ["Mg", 0.4005, 0.5276, 0.0147], ["Mg", 0.572, 0.037, 0.0687], ["Al", 0.8184, 0.1748, 0.7087], ["O", 0.2098, 0.6233, 0.6962], ["O", 0.0786, 0.8787, 0.3801], ["O", 0.3981, 0.6033, 0.8618], ["Mg", 0.5305, 0.3176, 0.3029], ["Mg", 0.757, 0.2269, 0.9311], ["N", 0.0714, 0.6767, 0.958], ["O", 0.2044, 0.914, 0.0714], ["Mg", 0.7922, 0.2656, 0.2806], ["N", 0.5541, 0.7682, 0.7919], ["O", 0.5184, 0.6121, 0.5907], ["O", 0.1128, 0.7159, 0.2104], ["N", 0.2991, 0.2929, 0.5413], ["Mg", 0.198, 0.3215, 0.923], ["O", 0.0349, 0.2756, 0.9204], ["O", 0.0155, 0.1193, 0.4471], ["N", 0.3816, 0.238, 0.3063], ["O", 0.3846, 0.4703, 0.6936], ["O", 0.7776, 0.3808, 0.0053], ["Mg", 0.3036, 0.4027, 0.3959], ["Al", 0.9, 0.0869, 0.1424], ["Mg", 0.2238, 0.0874, 0.0664], ["O", 0.6413, 0.2356, 0.4001], ["O", 0.684, 0.9917, 0.443], ["Mg", 0.4163, 0.8433, 0.3905], ["Mg", 0.3998, 0.0516, 0.2496], ["Mg", 0.7691, 0.6999, 0.2489], ["O", 0.419, 0.7893, 0.0225], ["Al", 0.2921, 0.1213, 0.7772], ["Al", 0.6045, 0.9183, 0.8128], ["Mg", 0.0484, 0.2143, 0.2965], ["O", 0.7504, 0.8876, 0.8583], ["O", 0.5511, 0.4616, 0.0187], ["Mg", 0.7077, 0.9516, 0.264], ["O", 0.8226, 0.197, 0.5594], ["Mg", 0.6851, 0.3026, 0.5446], ["O", 0.5698, 0.0542, 0.247], ["O", 0.1805, 0.1254, 0.2261], ["O", 0.5801, 0.2638, 0.6621], ["Al", 0.8435, 0.0107, 0.8751], ["Al", 0.2609, 0.2574, 0.2125], ["O", 0.8299, 0.0884, 0.0071], ["O", 0.6658, 0.6423, 0.1229], ["O", 0.9047, 0.9397, 0.5496], ["Al", 0.177, 0.2974, 0.6393], ["Al", 0.0468, 0.9679, 0.4987], ["O", 0.9449, 0.2297, 0.1625], ["Al", 0.3867, 0.6006, 0.2907], ["Mg", 0.0436, 0.4548, 0.3], ["N", 0.4189, 0.8287, 0.5634], ["O", 0.6568, 0.8889, 0.1109], ["O", 0.3966, 0.0638, 0.0805], ["O", 0.9953, 0.7364, 0.7336], ["O", 0.253, 0.4762, 0.946], ["O", 0.683, 0.5351, 0.793], ["Mg", 0.9889, 0.648, 0.1099], ["Mg", 0.836, 0.0642, 0.4452], ["O", 0.5901, 0.9842, 0.6758], ["Mg", 0.0463, 0.6043, 0.6284], ["O", 0.9972, 0.9727, 0.1596], ["Mg", 0.5206, 0.5489, 0.7529], ["Al", 0.6383, 0.3513, 0.0668], ["N", 0.9244, 0.343, 0.3762], ["Mg", 0.1302, 0.6982, 0.3768], ["Mg", 0.3461, 0.9432, 0.9623], ["Mg", 0.724, 0.7159, 0.7777], ["O", 0.7606, 0.4607, 0.5753], ["Mg", 0.2822, 0.7813, 0.1445], ["O", 0.8042, 0.8305, 0.3404], ["O", 0.4686, 0.4757, 0.3154], ["Al", 0.4214, 0.7499, 0.8744], ["Al", 0.5865, 0.093, 0.3929], ["O", 0.1258, 0.9268, 0.6202], ["Al", 0.7926, 0.4577, 0.7254], ["Mg", 0.5561, 0.136, 0.7721], ["Al", 0.3605, 0.1841, 0.4509], ["O", 0.9255, 0.0804, 0.7532], ["O", 0.2775, 0.2639, 0.0621], ["O", 0.2285, 0.0706, 0.9026], ["O", 0.8808, 0.7615, 0.1362], ["Mg", 0.0654, 0.1083, 0.8473], ["Mg", 0.7673, 0.8563, 0.5012], ["O", 0.3609, 0.0317, 0.6837], ["Mg", 0.0035, 0.3623, 0.7765], ["O", 0.1642, 0.1725, 0.7202], ["O", 0.3951, 0.2255, 0.8198], ["O", 0.286, 0.5934, 0.4099], ["O", 0.1762, 0.3958, 0.7587], ["O", 0.4806, 0.7194, 0.288], ["Mg", 0.9533, 0.8461, 0.2644], ["O", 0.8162, 0.6678, 0.9147], ["O", 0.1737, 0.354, 0.2912], ["O", 0.8146, 0.0875, 0.2708], ["Al", 0.955, 0.2565, 0.502], ["O", 0.5203, 0.0069, 0.8999], ["O", 0.0242, 0.4869, 0.1327], ["Al", 0.467, 0.9811, 0.589], ["Mg", 0.1582, 0.9538, 0.2433], ["Mg", 0.9512, 0.353, 0.0521], ["O", 0.6972, 0.7444, 0.6018], ["O", 0.2995, 0.8291, 0.8251], ["Mg", 0.6657, 0.595, 0.5159], ["Mg", 0.8665, 0.4963, 0.4418], ["O", 0.3209, 0.5996, 0.1513], ["O", 0.8304, 0.3155, 0.7674], ["Mg", 0.2798, 0.8849, 0.6639]]}, "structure_after_r2scan": {"lattice_angstrom": [[11.641, 0.066, -0.051], [0.066, 11.792, 0.053], [-0.051, 0.053, 11.511]], "sites_fractional": [["Mg", 0.4249, 0.3158, 0.6732], ["Mg", 0.4243, 0.2016, 0.991], ["Mg", 0.7059, 0.5489, 0.9733], ["Mg", 0.1596, 0.7363, 0.815], ["O", 0.7349, 0.5787, 0.362], ["O", 0.9323, 0.5221, 0.7571], ["Al", 0.2753, 0.512, 0.7925], ["O", 0.724, 0.1182, 0.8119], ["N", 0.4464, 0.0616, 0.4524], ["O", 0.6642, 0.3668, 0.2112], ["Mg", 0.7685, 0.799, 0.0181], ["Mg", 0.346, 0.5975, 0.5775], ["Al", 0.9557, 0.649, 0.8542], ["O", 0.0189, 0.5813, 0.45], ["Mg", 0.05, 0.8648, 0.028], ["O", 0.5953, 0.2202, 0.0149], ["Mg", 0.5447, 0.765, 0.1341], ["Al", 0.5399, 0.7581, 0.6321], ["O", 0.0308, 0.3288, 0.6045], ["O", 0.9819, 0.9379, 0.8914], ["Mg", 0.9795, 0.9046, 0.7131], ["Mg", 0.1709, 0.5522, 0.0583], ["Mg", 0.6218, 0.5287, 0.2435], ["O", 0.3189, 0.8976, 0.274], ["Mg", 0.4013, 0.5306, 0.015], ["Mg", 0.5708, 0.0328, 0.0699], ["Al", 0.8176, 0.1782, 0.7105], ["O", 0.2092, 0.6213, 0.6929], ["O", 0.0804, 0.8787, 0.3865], ["O", 0.3936, 0.6073, 0.8614], ["Mg", 0.5313, 0.3186, 0.299], ["Mg", 0.7565, 0.2249, 0.9352], ["N", 0.0756, 0.6734, 0.9563], ["O", 0.2037, 0.9145, 0.0711], ["Mg", 0.7917, 0.2651, 0.2791], ["N", 0.5546, 0.7677, 0.794], ["O", 0.5156, 0.6141, 0.592], ["O", 0.1098, 0.727, 0.2134], ["N", 0.3004, 0.297, 0.54], ["Mg", 0.201, 0.3185, 0.9177], ["O", 0.037, 0.277, 0.9197], ["O", 0.0151, 0.1192, 0.4503], ["N", 0.3829, 0.2426, 0.3045], ["O", 0.3873, 0.4693, 0.6977], ["O", 0.778, 0.3797, 0.0045], ["Mg", 0.3055, 0.4008, 0.3897], ["Al", 0.9015, 0.0862, 0.1444], ["Mg", 0.223, 0.0854, 0.0669], ["O", 0.6412, 0.235, 0.3983], ["O", 0.6851, 0.9928, 0.444], ["Mg", 0.4176, 0.8363, 0.3895], ["Mg", 0.3996, 0.05, 0.2534], ["Mg", 0.7692, 0.7019, 0.2485], ["O", 0.4178, 0.7887, 0.0235], ["Al", 0.292, 0.1215, 0.7756], ["Al", 0.6031, 0.9168, 0.8135], ["Mg", 0.0489, 0.2134, 0.2974], ["O", 0.7504, 0.8896, 0.8578], ["O", 0.5525, 0.4663, 0.0155], ["Mg", 0.71, 0.9524, 0.2655], ["O", 0.8219, 0.1986, 0.5598], ["Mg", 0.6836, 0.3034, 0.5441], ["O", 0.5708, 0.0537, 0.2456], ["O", 0.1834, 0.1229, 0.2307], ["O", 0.5794, 0.2626, 0.6621], ["Al", 0.8427, 0.0114, 0.8751], ["Al", 0.2592, 0.2548, 0.2119], ["O", 0.8289, 0.0856, 0.0093], ["O", 0.6669, 0.643, 0.1214], ["O", 0.9046, 0.9402, 0.5521], ["Al", 0.1772, 0.3016, 0.6366], ["Al", 0.0463, 0.9689, 0.5029], ["O", 0.9467, 0.2268, 0.1603], ["Al", 0.3864, 0.5997, 0.2904], ["Mg", 0.0413, 0.4518, 0.3017], ["N", 0.4209, 0.8336, 0.5627], ["O", 0.6573, 0.8857, 0.1136], ["O", 0.3959, 0.0613, 0.0817], ["O", 0.994, 0.7346, 0.7303], ["O", 0.2589, 0.4694, 0.9456], ["O", 0.6839, 0.5371, 0.7935], ["Mg", 0.9936, 0.6503, 0.1109], ["Mg", 0.8357, 0.0652, 0.4485], ["O", 0.5892, 0.9851, 0.6767], ["Mg", 0.0448, 0.6012, 0.6278], ["O", 0.9976, 0.9721, 0.163], ["Mg", 0.5204, 0.5507, 0.7572], ["Al", 0.6377, 0.3542, 0.0634], ["N", 0.9218, 0.342, 0.3744], ["Mg", 0.1298, 0.6967, 0.3787], ["Mg", 0.3444, 0.9422, 0.963], ["Mg", 0.7247, 0.7159, 0.776], ["O", 0.7569, 0.4605, 0.5749], ["Mg", 0.279, 0.7807, 0.1439], ["O", 0.8056, 0.8295, 0.342], ["O", 0.4692, 0.4757, 0.3149], ["Al", 0.4204, 0.7507, 0.8743], ["Al", 0.5876, 0.0942, 0.392], ["O", 0.1251, 0.9292, 0.6273], ["Al", 0.792, 0.4583, 0.7262], ["Mg", 0.5568, 0.134, 0.7715], ["Al", 0.3628, 0.1887, 0.4506], ["O", 0.9248, 0.083, 0.7544], ["O", 0.2748, 0.2585, 0.0605], ["O", 0.2279, 0.0685, 0.9005], ["O", 0.8826, 0.7615, 0.1362], ["Mg", 0.066, 0.1102, 0.8439], ["Mg", 0.7679, 0.8574, 0.5032], ["O", 0.361, 0.0341, 0.6816], ["Mg", 0.0033, 0.3632, 0.7751], ["O", 0.1651, 0.1782, 0.7195], ["O", 0.3936, 0.2234, 0.8207], ["O", 0.2852, 0.5936, 0.4088], ["O", 0.1757, 0.399, 0.7557], ["O", 0.4819, 0.7146, 0.2885], ["Mg", 0.9562, 0.8439, 0.2666], ["O", 0.8181, 0.6693, 0.9145], ["O", 0.1714, 0.3513, 0.2891], ["O", 0.8156, 0.0884, 0.2723], ["Al", 0.9533, 0.2562, 0.502], ["O", 0.5207, 0.0056, 0.9012], ["O", 0.0238, 0.4884, 0.1331], ["Al", 0.4674, 0.9829, 0.5866], ["Mg", 0.159, 0.9516, 0.2467], ["Mg", 0.9528, 0.3529, 0.052], ["O", 0.6953, 0.7434, 0.5999], ["O", 0.2985, 0.8296, 0.824], ["Mg", 0.6632, 0.5961, 0.5154], ["Mg", 0.8643, 0.4931, 0.4414], ["O", 0.3173, 0.5998, 0.1508], ["O", 0.8304, 0.3172, 0.7672], ["Mg", 0.2817, 0.8888, 0.6632]]}, "run_times": ["r²SCAN and HSE06 on the channel's crystal in our DFT code (8 atoms): 8 s on 16 vCPUs (Intel Xeon).", "melt, quench and vibrations of the glass with PET-MAD, 6 runs (132 atoms): 1,920 to 2,466 s each on 4 vCPUs (AMD EPYC).", "r²SCAN relaxation of the glass in our DFT code, 6 runs (132 atoms): 104 to 499 s each on 16 vCPUs (AMD EPYC, Intel Xeon).", "levels of the glass in our DFT code, once with HSE06 and twice with dielectric-dependent PBE0, 6 runs (132 atoms): 377 to 554 s each on 16 vCPUs (Intel Xeon).", "melt and quench of the insulator on the channel with PET-MAD, 10 runs (305 atoms): 877 to 1,864 s each on 16 vCPUs (AMD EPYC, Intel Xeon).", "r²SCAN relaxation of the stack in our DFT code, 10 runs (401 atoms): 151 to 727 s each on 16 vCPUs (AMD EPYC, Intel Xeon)."]}